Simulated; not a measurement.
{"formula": "CsPb2O4", "space_group": "R3m", "property": "band gap", "method": {"name": "HSE06, without phonons or spin–orbit coupling, but for the values that name the coupling", "program": "dft", "known_error": "In our tests on 150 semiconductors to which it gave 1 to 4 eV, HSE06 missed the measured gap by 0.3 eV on average, and was up to about 1 eV too narrow in ionic ones."}, "notes": ["HSE06's band edges were sought on its k-mesh, at points where the ground state's bands lie at or near their edges, and where its own levels pointed to a narrower gap. So a place that symmetry doesn't fix is usually taken from those bands, and is only rough.", "The change that spin–orbit coupling makes to the gap is from HSE06 made self-consistent with it.", "Coordinates of k are in the reciprocal axes of the conventional cell."], "structure": {"cell": {"a": 6.797, "c": 21.369}, "sites": [["Cs", "3a", 0, 0, 0], ["Cs", "3a", 0, 0, 0.2728], ["Pb", "3a", 0, 0, 0.5957], ["Pb", "9b", 0.1703, 0.8297, 0.4652], ["O", "3a", 0, 0, 0.4146], ["O", "3a", 0, 0, 0.8568], ["O", "9b", 0.1548, 0.8452, 0.7513], ["O", "9b", 0.1943, 0.8057, 0.1936]], "relaxed_in": "r²SCAN", "starting_structure": "a calculated one from the Alexandria database"}, "values": {"band_gap_eV": 2.75, "gap_type": "indirect", "valence_top_at": "near k = (0, 0.4, 0.5)", "conduction_bottom_at": "zone-boundary point k = (0, 0, 1.5)", "least_direct_gap_eV": 2.79, "least_direct_gap_at": "zone-boundary point k = (0, 0, 1.5)", "band_gap_with_spin_orbit_eV": 2.77, "least_direct_gap_with_spin_orbit_eV": 2.8}, "ground_state": {"method": "r²SCAN", "program": "dft", "energy_above_hull_meV_per_atom": 68, "band_gap_eV": 1.91, "band_gap_with_spin_orbit_eV": 1.92, "magnetic_order": "none"}, "run_times": {"this_property": ["HSE06 single point with band energies, 2 runs (14 atoms, bands at 3 k-points): 29 s (16 k-points) and 41 s (50 k-points) on 16 vCPUs (Intel Xeon).", "HSE06+SOC single point with band energies (14 atoms, 16 k-points, bands at 3 k-points): 2.8 min on 16 vCPUs (Intel Xeon).", "Together these used 63 vCPU-minutes."]}}